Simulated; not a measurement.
{"formula": "LiAg2ScF6", "space_group": "P2_1/c", "property": "Bader charges", "method": {"name": "r²SCAN, with Bader's analysis of the density", "program": "our DFT code", "known_error": "In our tests on over 100 crystals, our DFT code's and VASP's mean charges of an element differed by 0.01 e in the median, and by about 0.3 e at most, in perchlorates, where our DFT code's match a calculation with all the electrons."}, "notes": ["A Bader charge is not an oxidation state: in a salt it's usually smaller, and in an alloy it also counts how the atoms share the space.", "Our own script averages the atoms' charges, and gives any maximum of the density on a bond between two like atoms of a non-metal or metalloid to those atoms.", "The remaining notes are on the crystal's structure and ground state.", "r²SCAN puts Cu's and Ag's filled d levels too high, so such a compound's gap is typically 1 to 2 eV too narrow, and can close."], "values": {"mean_charges_e": {"Li": 0.92, "Ag": 0.79, "Sc": 2.23, "F": -0.79}, "mean_basin_volumes_Å3": {"Li": 3.0, "Ag": 18.0, "Sc": 7.9, "F": 12.8}}, "structure": {"cell": {"a": 5.58, "b": 5.622, "c": 9.65, "beta": 125.07}, "sites": [["Li", "2a", 0, 0, 0], ["Ag", "4e", 0.2414, 0.0317, 0.7499], ["Sc", "2d", 0.5, 0, 0.5], ["F", "4e", 0.1757, 0.214, 0.4607], ["F", "4e", 0.2461, 0.7153, 0.4585], ["F", "4e", 0.3287, 0.0164, 0.2505]], "relaxed_in": "r²SCAN", "starting_structure": "a calculated one from the Alexandria database"}, "ground_state": {"method": "r²SCAN", "program": "our DFT code", "energy_above_hull_meV_per_atom": 5, "magnetic_order": "none"}, "run_times": {"this_property": ["Our DFT code, r²SCAN single point with Bader charges (20 atoms, 150 k-points): 11 s on 16 vCPUs (Intel Xeon)."]}}